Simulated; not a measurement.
{"formula": "RhSbS4", "space_group": "C2/m", "property": "Mössbauer parameters", "of": {"nucleus": "121Sb"}, "method": {"name": "r²SCAN+rVV10", "program": "dft", "known_error": "In our tests its isomer shifts missed 16 measured ones by 0.5 mm/s on average, and its quadrupole couplings missed 83 measured ones of various elements, three of them Sb's, by 10% in the median."}, "notes": ["The parameters are for atoms at rest. Velocities are for the γ ray of 37.13 keV. The coupling is eQVzz, for the ground level's tabulated quadrupole moment Q of −543 mb (Stone, IAEA, INDC(NDS)-0833, 2021).", "The isomer shift is against InSb, from the density at the nucleus by a straight line that is fitted to the measured shifts of 16 sites. In our tests that line put InSb itself at +0.47 mm/s, and not at zero. How well it ranks similar crystals hasn't been tested.", "Spin–orbit coupling is left out, which can move the gradients at and beside Sb. In our tests it moved some heavy elements' by next to nothing, and Bi's in Bi₂Se₃ by over half.", "The remaining notes are on the crystal's structure and ground state.", "The gap in r²SCAN+rVV10 is typically 20 to 30% too narrow, by our tests."], "values": {"sites": {"Sb": {"isomer_shift_mm_per_s": 0.82, "quadrupole_coupling_mm_per_s": 4.14, "Vzz_1e21_V_per_m2": -9.43, "asymmetry": 0.36, "Vzz_axis": "at 19° to its shortest bond (to S)"}}}, "structure": {"cell": {"a": 11.545, "b": 3.573, "c": 6.148, "beta": 100.78}, "sites": [["Rh", "2a", 0, 0, 0], ["Sb", "2d", 0, 0.5, 0.5], ["S", "4i", 0.1236, 0, 0.3546], ["S", "4i", 0.3873, 0, 0.1127]], "relaxed_in": "r²SCAN+rVV10", "starting_structure": "a calculated one from the Alexandria database"}, "ground_state": {"method": "r²SCAN+rVV10", "program": "dft", "energy_above_hull_meV_per_atom": 0, "magnetic_order": "none"}, "notes_on_the_results": {"notes": ["By Löwdin's projections, Sb's valence shell holds 1.48 s and 2.44 p electrons, of which the p orbital along the axis of Vzz holds 0.83 electrons, and the two across it 0.80 each on average. These counts move charge from anions to cations, so they compare only between sites with like neighbours, and to about 0.03 electron. In our tests an imbalance of under 0.2 electron followed the gradient poorly. In a few test crystals an s electron was worth about −19 mm/s of shift, and a p electron +1."]}, "run_times": {"this_property": ["r²SCAN+rVV10 single point with electric field gradients (6 atoms, 324 k-points): 13 s on 4 vCPUs (Intel Xeon).", "r²SCAN+rVV10 single point (6 atoms, 324 k-points): 14 s on 4 vCPUs (AMD EPYC).", "Together these used 1.8 vCPU-minutes."]}}